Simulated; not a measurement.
{"formula": "Cs2LiAsBr6", "space_group": "Fm-3m", "property": "spin–orbit splittings at the band edges", "method": {"name": "r²SCAN with spin–orbit coupling", "program": "dft", "known_error": "In our tests on 11 semiconductors with no atom heavier than tellurium, r²SCAN's split-off energies were typically 5% under the measured ones (in Carrier and Wei, arXiv:cond-mat/0403409), while its gaps are usually too narrow, and its spin splittings have had only one test against measurement (Sakano et al., arXiv:1205.3005)."}, "notes": ["The bands, and so the gap, were made self-consistent with spin–orbit coupling, with no atom moved.", "The crystal has an inversion, which with time reversal keeps every level twofold, so no band's spins are split.", "The remaining notes are on the crystal's structure and ground state.", "The gap of a halide in r²SCAN+rVV10 is typically 25 to 35% too narrow, by our tests."], "values": {"r²SCAN_gap_without_the_coupling_eV": 2.57, "r²SCAN_gap_with_the_coupling_eV": 2.52, "valence_top_at": "X", "conduction_bottom_at": "L", "valence_spin_splitting_meV": 0, "valence_spin_splitting_coefficient_α_eV_Å": 0, "conduction_spin_splitting_meV": 0, "conduction_spin_splitting_coefficient_α_eV_Å": 0}, "structure": {"cell": {"a": 10.753}, "sites": [["Cs", "8c", 0.25, 0.25, 0.25], ["Li", "4a", 0, 0, 0], ["As", "4b", 0.5, 0.5, 0.5], ["Br", "24e", 0.2537, 0, 0]], "relaxed_in": "r²SCAN+rVV10", "starting_structure": "a calculated one from the Open Quantum Materials Database"}, "ground_state": {"method": "r²SCAN+rVV10", "program": "dft", "energy_above_hull_meV_per_atom": 24, "magnetic_order": "none"}, "notes_on_the_results": {"notes": ["Without the coupling, neither edge is a threefold level that lies clear of the other bands, so no split-off energy is given."]}, "run_times": {"this_property": ["r²SCAN single point, 2 runs (10 atoms): 6 s (3×3×3 k-mesh) and 9 s (5×5×5 k-mesh) on 4 vCPUs (Intel Xeon).", "r²SCAN single point with band energies, 2 runs (10 atoms, 3×3×3 k-mesh): 6 s (bands at 6 k-points) and 12 s (bands at 22 k-points) on 4 vCPUs (Intel Xeon).", "r²SCAN+SOC single point with band energies (10 atoms, 3×3×3 k-mesh, with a search for the band edges over many further k-points): 6 s on 16 vCPUs (Intel Xeon).", "Together these used 3.8 vCPU-minutes."]}}